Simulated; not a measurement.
{"property": "capture of carriers at a defect's level", "host": "SiGe, ordered as zinc blende (the real alloy is random)", "formula": "SiGe", "space_group": "F-43m", "defect": "Ga on a site of Si next to a vacancy of Si", "symbol": "Ga_Si–v_Si", "level": "(-1/-2)", "series": ["Capture at the levels of Ga_Si–v_Si in SiGe, ordered as zinc blende (the real alloy is random)", "Capture at the (-1/-2) level of Ga_Si in SiGe, ordered as zinc blende (the real alloy is random), alone and with a neighbouring defect", "Capture at the (-1/-2) level of v_Si in SiGe, ordered as zinc blende (the real alloy is random), alone and with a neighbouring defect"], "method": "Every value is calculated by DFT, and not measured, in our plane-wave PAW DFT code. Each is under its method's name: the screened hybrid HSE06; DD-r²SCAN, which is r²SCAN with a share of 1/ε∞ = 0.081 of unscreened exact exchange; the middle-range hybrid HISS; or plain r²SCAN, whose gap is too narrow. The cell has 216 sites, on r²SCAN's lattice, with a shifted 2×2×2 k-mesh and smooth cutoffs centred on 360 eV (HSE06 and HISS) and 390 eV (DD-r²SCAN and r²SCAN). The defect's runs and the band edges take large frozen cores for Ge. Each charge's start came from a search of many sites, shapes and spins in r²SCAN and HSE06, on an earlier build. HSE06 relaxed those starts. To find two states that a downhill path joins, one charge's structure is then given the other charge and relaxed. Each method relaxed both states at those spins, and followed each along the line through the minima, with closed shells kept unpolarised. Lower electronic states were searched for at both minima's structures, and not at the other points. The points take a looser SCF tolerance than the default, which moved a test's energy by under 0.2 meV. Where the carrier leaves its orbital on the defect, the difference of the two curves is extended as a straight line. Levels have Kumagai and Oba's correction (Phys. Rev. B 89, 195205), and count from that method's own band edges. Cross-sections follow Alkauskas, Yan and Van de Walle (Phys. Rev. B 90, 075202), on each method's anharmonic curves. All take HSE06's electron–phonon coupling with the bands within 26 meV of the edge, uncorrected for the cell's charge, and a point charge's Sommerfeld factor at HSE06's harmonic mean mass. That analysis is by our own code. There is no spin–orbit coupling, dispersion term, vibrational entropy or narrowing of the gap by vibrations.", "lab_check": {"result": "This kind missed most of the marks that were set before it was compared with measurements. Only its levels passed. The figures are HSE06's, mostly for Si, Ge and GaN, and no gate oxide or silicon nitride was checked.", "levels": "Passed in HSE06 and DD-r²SCAN, and missed in the other two. 55 of 57 were found, and missed by 0.13 eV on average (10% of the gap), and by up to 0.67. DD-r²SCAN's missed by 0.13, HISS's by 0.18 and r²SCAN's by 0.28. Differences within a host missed by 0.14 eV, which is 90% of their mean size, though those over 0.2 eV had the right sign in 93% of pairs. The only three in oxides (Ga₂O₃ and ZnO) were all about 0.4 eV too shallow (34 to 71% of their depth). HSE06's gaps of GaN and AlN are 8% too narrow, and the other hybrids' 5 to 16% too wide. Oxides' gaps may be further off.", "relaxation_energies": "Missed. 20 were too large by 0.17 eV on average (53% of the measured mean), as an offset and not a factor, and the other hybrids' were larger still. In GaN about 0.07 eV of that comes from how the measured ones are defined. Changes within a host were good to 28%, and those over 0.1 eV had the right sign in 96% of pairs. Ten phonon energies were 37% too low, largely as they leave out the ions beyond the cell.", "light": "Missed. All 16 energies were too low, by 0.45 eV on average (17%; DD-r²SCAN's missed by 12% and HISS's by 11%) and by up to 1.3 in ZnO, though changes over 0.2 eV within a host all had the right sign. Ten widths in GaN were within 11% on average, but their order was unreliable.", "cross_sections": "Missed badly. 30 of 44 got a value. The 16 that release under three times their relaxation energy were off by a median factor of 10, and by up to 10⁵. The other 14 were off by a median factor of about 6,000, and by up to 10¹⁰ or more, nearly all too low, as were all 7 at attractive centres.", "barriers": "Missed. The cross-sections' own had a value for only 11, which missed by 0.02 eV on average, or as much as their size. Of the 16 classical barriers on the curves, 8 were under 0.1 eV, and the rest were 0.12 to 2.3 eV. So a high barrier or a small cross-section here doesn't show that the real capture is slow."}, "known_error": "A random sample, of 69 levels of 25 defects, was repeated in HSE06 in a cell about twice as large, at one k-point. In gaps over 2 eV the levels moved by 0.3% of the gap on average, the relaxation energies by 1.5% of their mean and the barriers by 5% of theirs. In narrower gaps those were 1.3%, 7% and 27%, the last mostly in a few cases. Cross-sections typically moved under twofold, but at worst by over 10⁵ (in Ge). By the later, fuller set of those repeats, about one in nine distances between the minima, and one in seven Huang–Rhys factors, moved by 10% or more. Searching 26 crossings in all coordinates changed their barriers by about 20% of their mean, and lowered 5 by over 0.1 eV. In a small cell, VASP's HSE06 repeated 172 sums of the two relaxation energies to 0.3% of their mean in the wider gaps, and to 0.5% in the narrower. In one more it ended in another electronic state, and was 55% higher. A barrier that rests on an extended curve is rough. Searching 61 defects again, with three times the random moves, found a lower state at 7 of their 183 stable charges (4%).", "definitions": "Q is the mass-weighted distance along the straight line from the higher charge's minimum (x = 0) to the lower's (x = 1). A charge's relaxation energy is its energy at the other's structure above its own minimum. Its phonon energy is from the cell's curvature along Q about that minimum, and its Huang–Rhys factor counts the phonons in its relaxation. A barrier on the curves is the least classical energy at which the two states meet, with the carrier at its band's edge. Tunnelling or a crossing off the line can make a real activation energy far lower, and a repulsive centre's field adds to it. Marcus's is (released − λ)²/4λ, for the mean relaxation energy λ, where the two are within twofold. A capture is inverted if it releases more than the final charge's relaxation energy. Light's energies are vertical ones, between the level and that band's edge. They're given where they lie in the gap and both charges keep the carrier on the defect, and don't show that it glows. A width is at half height, for a Gaussian. It takes one vibration along the line for all those in the cell, and so is narrower than they would give wherever soft and stiff ones both take part. A cross-section is for direct capture by many phonons alone, into one final structure, and is the coefficient over √(3kT/m), with the density-of-states mass. It leaves out capture through excited or hydrogen-like states, other vibrations, Auger capture and light, so a real one can be far larger. The carrier is taken to be in its band, though many oxides trap holes by themselves. A host's atom between the sites, with an empty site beside it, has sometimes just swung aside by about 1 Å, with its bonds whole. A small v is a vacancy.", "notes_with_values_in_HSE06_unless_they_name_another_method": ["Some of these results are doubtful; see the notes after them."], "band_gap_eV": {"HSE06": 1.09, "DD-r²SCAN": 1.1, "HISS": 1.35, "r²SCAN": 0.77}, "level_above_valence_band_eV": {"HSE06": 0.69, "DD-r²SCAN": 0.64, "HISS": 0.84, "r²SCAN": 0.51}, "distance_between_the_minima_u½Å": {"HSE06": 2.52, "DD-r²SCAN": 2.11, "HISS": 2.53, "r²SCAN": 1.76}, "longest_move_of_an_atom_Å": {"HSE06": 0.13, "DD-r²SCAN": 0.11, "HISS": 0.13, "r²SCAN": 0.09}, "states": [{"charge": -1, "net_spin_μB": 0, "structure_in_HSE06": "One Ga lies on a 4-fold site of Si, with 4 Ge at 2.43 to 2.58 Å. A 4-fold site of Si is empty, 3.64 Å from the Ga.", "relaxation_energy_eV": {"HSE06": 0.11, "DD-r²SCAN": 0.09, "HISS": 0.13, "r²SCAN": 0.06}, "phonon_energy_meV": {"HSE06": 12, "DD-r²SCAN": 13, "HISS": 13, "r²SCAN": 13}, "Huang_Rhys_factor": {"HSE06": 8.8, "DD-r²SCAN": 6.6, "HISS": 9.9, "r²SCAN": 4.4}}, {"charge": -2, "net_spin_μB": 1, "structure_in_HSE06": "One Ga lies 0.31 Å from a 4-fold site of Si, with 4 Ge at 2.44 to 2.58 Å. A 4-fold site of Si is empty, 3.61 Å from the Ga.", "relaxation_energy_eV": {"HSE06": 0.13, "DD-r²SCAN": 0.1, "HISS": 0.14, "r²SCAN": 0.07}, "phonon_energy_meV": {"HSE06": 13, "DD-r²SCAN": 14, "HISS": 14, "r²SCAN": 14}, "Huang_Rhys_factor": {"HSE06": 9.8, "DD-r²SCAN": 7.4, "HISS": 10.0, "r²SCAN": 5.2}}], "electron_capture": {"reaction": "Ga_Si–v_Si(-1) + e⁻ → Ga_Si–v_Si(-2)", "centre": "repulsive", "energy_released_eV": {"HSE06": 0.41, "DD-r²SCAN": 0.45, "HISS": 0.51, "r²SCAN": 0.26}, "barrier_rests_on_an_extended_curve_in": "HSE06, DD-r²SCAN, HISS and r²SCAN", "barrier_on_the_curves_eV": {"HSE06": 0.14, "DD-r²SCAN": 0.28, "HISS": 0.22, "r²SCAN": 0.11}, "Marcus's_barrier_eV": {"HSE06": 0.18, "DD-r²SCAN": 0.34, "HISS": 0.25, "r²SCAN": 0.15}, "emitted_light_eV": {"HSE06": 0.28, "DD-r²SCAN": 0.35, "HISS": 0.37, "r²SCAN": 0.19}, "its_width_at_0_K_eV": {"HSE06": 0.1, "DD-r²SCAN": 0.09, "HISS": 0.11, "r²SCAN": 0.08}, "absorbed_light_that_frees_the_carrier_eV": {"HSE06": 0.51, "DD-r²SCAN": 0.54, "HISS": 0.64, "r²SCAN": 0.32}, "doubts_on_the_cross_section": "In HSE06 the capture releases over three times its relaxation energy, where one vibration gives far too little, and other routes usually take over.", "direct_multiphonon_cross_section_at_300_K_cm²": {"HSE06": 1.9e-18, "DD-r²SCAN": 3.2e-20, "HISS": 1.6e-19, "r²SCAN": 5.4e-18}, "its_range_among_the_hybrids_in_decades": 1.8, "in_HSE06": {"coupling_eV_per_u½Å": 0.0054, "coupling_taken_at": "Ga_Si–v_Si(-2)", "Sommerfeld_factor_at_300_K": 0.045, "coefficient_at_300_K_cm³_per_s": 4e-11, "cross_section_cm²": {"150 K": 2.6e-20, "450 K": 1.1e-17}, "its_activation_energy_near_300_K_eV": 0.13}}, "hole_capture": {"reaction": "Ga_Si–v_Si(-2) + h⁺ → Ga_Si–v_Si(-1)", "centre": "attractive", "energy_released_eV": {"HSE06": 0.69, "DD-r²SCAN": 0.64, "HISS": 0.84, "r²SCAN": 0.51}, "barrier_rests_on_an_extended_curve_in": "HSE06, DD-r²SCAN and HISS", "barrier_on_the_curves_eV": {"HSE06": "0.7 to over 2.5, by where the extension begins", "DD-r²SCAN": "0.8 to over 2.5, by where the extension begins", "HISS": "0.9 to 2.1, by where the extension begins", "r²SCAN": "not found, as too few points count"}, "Marcus's_barrier_eV": {"HSE06": 0.69, "DD-r²SCAN": 0.79, "HISS": 0.91, "r²SCAN": 0.78}, "emitted_light_eV": {"HSE06": 0.58, "DD-r²SCAN": 0.56, "HISS": 0.71, "r²SCAN": 0.46}, "its_width_at_0_K_eV": {"HSE06": 0.08, "DD-r²SCAN": 0.07, "HISS": 0.09, "r²SCAN": 0.06}, "absorbed_light_that_frees_the_carrier_eV": {"HSE06": 0.81, "DD-r²SCAN": 0.75, "HISS": 0.99, "r²SCAN": 0.58}, "no_cross_section": "The curves give none."}, "agreement_between_methods": {"the_level_lies": {"in the gap's upper half": "HSE06, DD-r²SCAN, HISS and r²SCAN"}, "the_electron's_capture_is": {"inverted": "HSE06, DD-r²SCAN, HISS and r²SCAN"}, "the_hole's_capture_is": {"inverted": "HSE06, DD-r²SCAN, HISS and r²SCAN"}, "range_of_λ_among_the_hybrids_as_percent_of_its_mean": 36}, "atoms_in_HSE06": {"orbital_that_takes_the_carrier": "By Löwdin's projections at x = 0.5 and one k-point, which can make like atoms differ, it has 23% on Ge3 (mostly p) and 22% on Ge4 (mostly p), and 17% on the half of the atoms that is furthest from the defect.", "bonds_and_near_distances_that_change_most_Å_from_-1_to_-2": ["Ge4–Ge3 3.243 → 3.374", "Ge1–Ge4 3.584 → 3.490", "Ge4–Ge2 3.642 → 3.549", "Si1–Ge3 2.513 → 2.460", "Ge4–Si2 2.513 → 2.460", "Ge9–Si2 2.465 → 2.426", "Si1–Ge8 2.465 → 2.426", "Ge9–Si4 2.441 → 2.417", "Ge8–Si3 2.441 → 2.417"], "shortest_distances_between_a_vacancy's_neighbours_Å": ["Ge–Ge 2.97 → 2.91 (3.92 in the perfect crystal)", "Ge–Ge 3.24 → 3.37 (3.92 in the perfect crystal)", "Ge–Ge 3.58 → 3.49 (3.92 in the perfect crystal)", "Ge–Ge 3.58 → 3.49 (3.92 in the perfect crystal)", "Ge–Ge 3.64 → 3.55 (3.92 in the perfect crystal)", "Ge–Ge 3.64 → 3.55 (3.92 in the perfect crystal)"], "columns": "atom | place at x = 0, in Å from the defect's middle | move to x = 1, in Å | moments at x = 0 and 1, in μB", "nearest_atoms": ["Ga1 | 0.00 1.29 1.29 | 0.01 -0.02 -0.02 | 0.00 0.00", "Ge1 | -1.40 -0.25 -0.25 | 0.03 -0.03 -0.03 | 0.00 0.02", "Ge2 | -1.44 -2.35 -2.35 | 0.02 0.02 0.02 | 0.00 0.02", "Ge3 | 1.45 -0.13 -2.42 | -0.11 0.05 -0.05 | 0.00 0.21", "Ge4 | 1.45 -2.42 -0.13 | -0.11 -0.05 0.04 | 0.00 0.20", "Ge5 | 1.41 2.85 0.06 | 0.01 -0.01 -0.02 | 0.00 0.00", "Ge6 | 1.41 0.06 2.85 | 0.01 -0.02 -0.01 | 0.00 0.00", "Ge7 | -1.39 2.77 2.77 | 0.01 -0.01 -0.01 | 0.00 0.00", "Si1 | 0.03 1.33 -3.90 | 0.03 0.07 -0.07 | 0.00 0.06", "Si2 | 0.03 -3.90 1.33 | 0.03 -0.07 0.07 | 0.00 0.06", "Ge8 | 1.38 2.79 -5.36 | 0.00 0.05 -0.05 | 0.00 0.03", "Ge9 | 1.38 -5.36 2.79 | 0.00 -0.05 0.05 | 0.00 0.03", "Si3 | 0.01 4.21 -6.79 | 0.00 0.03 -0.03 | 0.00 0.02", "Si4 | 0.01 -6.79 4.21 | 0.00 -0.03 0.03 | 0.00 0.02"]}, "curves_in_HSE06": {"columns": "x | Q in u½Å | the cell's energy in eV above its own minimum, of Ga_Si–v_Si(-1) | of Ga_Si–v_Si(-2). Brackets mark a point that the curve leaves out, as one charge's electrons are changing their state there or before it, and a dash one that wasn't obtained.", "points": ["-4.67 | -11.77 | 2.600 | –", "-3.43 | -8.65 | 1.400 | –", "-2.26 | -5.71 | 0.605 | –", "-1.12 | -2.84 | 0.147 | (0.540)", "0.00 | 0.00 | 0.000 | 0.126", "0.25 | 0.63 | 0.007 | 0.071", "0.50 | 1.26 | 0.028 | 0.032", "0.75 | 1.89 | 0.061 | 0.008", "1.00 | 2.52 | 0.107 | 0.000", "2.06 | 5.18 | (0.404) | 0.137", "3.22 | 8.12 | (0.854) | 0.542", "4.99 | 12.58 | – | 1.667", "5.89 | 14.85 | – | 2.603"]}, "host_crystal": {"primitive_cell_Å": ["2.7734 -2.7734 0.0000", "-2.7734 0.0000 -2.7734", "2.7734 2.7734 0.0000"], "supercell_matrix": [[3, 6, 3], [3, 0, 3], [3, 0, -3]], "nearest_image_Å": 16.6, "means_over_directions_in_HSE06": {"optical_permittivity": 12.37, "static_permittivity": 12.4}, "masses_of_one_band_and_valley_in_HSE06": {"electron": {"density_of_states": 0.33, "harmonic_mean": 0.26}, "hole": {"density_of_states": 0.46, "harmonic_mean": 0.16}}}, "notes_on_the_results": {"notes_with_values_in_HSE06_unless_they_name_another_method": ["The search for starts, in HSE06 or r²SCAN, met a state well under its own lowest Ga_Si–v_Si(-1), at this charge or another, in which the host had rearranged further or another defect had formed. That state wasn't taken as a start.", "In the search for starts Ga_Si–v_Si(-1) had another spin within 0.1 eV, so its spin is undecided.", "At the other charge's structure Ga_Si–v_Si(-1) has a lower electronic state than the one whose values are given: by 0.09 eV in HISS (net spin 0 μB).", "The search for starts, in HSE06 or r²SCAN, met a state a little under its own lowest Ga_Si–v_Si(-2), at this charge or another, in which the host had rearranged further or another defect had formed. That state wasn't taken as a start.", "In the search for starts this pair at -2 lay above its separated parts at every Fermi level, so there it isn't bound, and would last only while they can't move.", "In HSE06, DD-r²SCAN and HISS the range of the hole's barrier includes an extension from a point at which two orbitals seem to mix, which tends to be too high."]}, "run_times": ["HSE06 relaxation and search for lower electronic states in our DFT code, 3 runs (215 atoms): 32 to 52 s each on one H200.", "HSE06 in our DFT code: both charges' relaxations, the points of both curves, and the searches for lower electronic states (215 atoms): 348 s on one H200.", "HSE06 relaxation of the perfect supercell, and band edges in the primitive cell, in our DFT code (216 atoms): 20 s on one H200.", "HSE06 electron–phonon couplings with the band edges in our DFT code (215 atoms): 285 s on one H200.", "DD-r²SCAN in our DFT code: both charges' relaxations, the points of both curves, and the searches for lower electronic states (215 atoms): 566 s on one H200.", "DD-r²SCAN relaxation of the perfect supercell, and band edges in the primitive cell, in our DFT code (216 atoms): 28 s on one H200.", "HISS in our DFT code: both charges' relaxations, the points of both curves, and the searches for lower electronic states (215 atoms): 460 s on one H200.", "HISS relaxation of the perfect supercell, and band edges in the primitive cell, in our DFT code (216 atoms): 24 s on one H200.", "r²SCAN in our DFT code: both charges' relaxations, the points of both curves, and the searches for lower electronic states (215 atoms): 2,393 s on 32 vCPUs (AMD EPYC).", "r²SCAN relaxation of the perfect supercell, and band edges in the primitive cell, in our DFT code (216 atoms): 45 s on 32 vCPUs (AMD EPYC)."]}